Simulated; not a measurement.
{"film": "amorphous In–Ga–Zn oxide (In:Ga:Zn = 4:2:3)", "defect": "one H in an oxygen vacancy", "method": "Plane-wave PAW DFT in VASP 6.6.1, with the potentials In_d, Ga_d_GW, Zn, O and H, at 450 eV, in a periodic amorphous cell of about 72 metal atoms, made self-consistent at the one k-point (¼, ¼, ¼). Each run begins with a rough one in PBEsol, which in a charged cell gives a BRMIX warning, as it starts from neutral atoms. Every run is a single point at a structure that r²SCAN relaxed in our DFT code, in a cell that a learned potential had quenched. A defect's structure is a minimum from a search about one site. It needn't be the lowest there, nor its charge the stable one. The cell has one defect for about 100 O, and a uniform background cancels any charge. Its O are matched to the perfect film's by the least movement, which also names any vacant site, and a distance from the defect is from the nearest of that site and its H. r²SCAN and LAK are meta-GGAs, and HSE06 is a screened hybrid. A shift is a core electron's binding energy, as XPS sees it, less its element's mean in the perfect cell. An initial-state shift has no hole, and is that of the depth of r²SCAN's 1s level, for the metals too. A shift with the hole comes from the cost in total energy of taking an electron from one atom's O 1s, In 3d, Ga 2p or Zn 2p shell and out of the cell, while the valence electrons relax, without spin, and the atoms and the other core electrons are held. That cost less the 1s level's depth is set against its mean over eight O, or two atoms of that metal, drawn at random from the perfect cell, and the difference is added to the initial-state shift. A defect's cell is aligned with the perfect one on the levels of the half of the atoms that lie furthest from the defect. The atoms described are any hydroxyl's O, the nearest metal to any H on metal and, where electrons are trapped, the nearby metal or pair of metals whose spheres gain most s electrons in r²SCAN. Beside an H, those must also match the metals that hold the electrons in our DFT code. If that leaves no O or no metal, the most changed one is added, which is that within 4 Å whose 1s level the defect moves most, up or down. In, Ga and Zn count as bonded to O within 2.65, 2.35 and 2.5 Å, and to H within 2.45, 2.2 and 2.25, and H to O within 1.3.", "film's_making": "The film is modelled by 6 cubic, periodic and stoichiometric cells of 168 atoms, with no surface and no hydrogen of their own. A learned potential cooled each from a melt, at 10 K/ps from 1,900 to 700 K, at no pressure. 2 more of this film's cells were dropped for beginning to crystallise. r²SCAN relaxed the cells to zero pressure, though a cube keeps a shear stress of about 1 GPa, and aged them: it put a vacancy (neutral, and +2) or a proton at each O, or a hydride beside each metal atom, relaxed, undid that and relaxed again, and kept any form that was over 0.04 eV lower with no O–O or metal–metal bond. A wider search can still find lower ones. A sputtered or ALD film isn't made so, and its structure may differ.", "known_errors": "An initial-state shift can have the wrong sign beside a defect: in our first 450 or so defects, r²SCAN's hole added 0.4 to 1.0 eV at a hydroxyl, and took 0.3 to 1.0 eV from a metal with trapped electrons, 0.2 ± 0.1 from a hydride's metal and 0.1 ± 0.2 from an O beside a vacancy. Beside a charged defect that was alone, with no free carriers, the shifts would be roughly 0.2 eV higher for each positive charge and lower for each negative one, which can be 100% of them, and that isn't added. The few drawn atoms leave the zero of the shifts with a hole unsure by about 0.04 eV, or 8% of a shift of 0.5 eV. In five defects' cells, a cutoff of 600 eV or four k-points moved r²SCAN's shifts by at most 0.01 eV, or 2% of their mean size. Between gases, such shifts were within about 5% of those of PySCF with all electrons, though each metal had only two or three gases. No larger cell was tried, and no second code has repeated a film.", "lab_check": "Against hydroxyls' measured O 1s shifts in eight crystalline hydroxides and oxyhydroxides, r²SCAN's were 14% (0.16 eV) off on average, mostly too small, which passes our bar of 25%. LAK's and HSE06's were 12% off. In amorphous InGaZnO₄, ZnGa₂O₄ and ZnAl₂O₄, seven separations of O 1s from a metal's line, less the same in that metal's own oxide, were 92% (0.23 eV) off in r²SCAN, which misses that bar, though the sources themselves scatter by 0.1 to 0.3 eV. The shifts of metal–metal bonds in GaSe and InSe had the right sign and were 33% too small, but are too few for a test. No shift at a vacancy or a hydride was checked.", "series": "XPS shifts: single H atoms in oxygen vacancies in amorphous In–Ga–Zn oxide (In:Ga:Zn = 4:2:3)", "cell": {"name": "cell 5, site 151", "atoms_with_no_defect": "In32 Ga16 Zn24 O96", "side_Å": 12.91, "film's_density_g/cm³": 6.04}, "charge": "+1", "hydrogen_is": "H on metal", "metals_about_the_vacant_site_in_the_perfect_film": "In2Zn", "atoms_within_4_Å_of_the_defect_or_described_below,_by_their_numbers_in_this_cell,_xyz_in_Å": "the vacant site: 0.06 0.11 0.10; H 167: 0.00 0.00 0.00; In 30: -1.74 -0.42 -0.52; In 24: 1.12 -0.28 -1.71; Zn 48: 0.96 1.96 0.34; O 160: 2.40 1.03 -0.54; O 158: -0.61 -1.40 -2.15; O 109: -0.55 2.67 -0.42; O 135: -2.51 0.22 1.39; O 83: 2.28 -2.03 -0.03; O 144: 0.35 1.37 -2.71; O 153: -1.10 -2.53 1.61; O 106: 1.41 2.30 2.13; O 104: -2.50 1.00 -1.90; O 90: -0.69 0.68 3.39; Ga 43: -1.18 2.41 -2.17; In 31: 3.48 -0.41 0.68; In 20: -1.93 2.10 2.33; Zn 57: 1.31 0.87 3.53; O 85: -3.23 -1.94 -0.39; In 8: -1.90 -1.17 3.10; O 77: 2.96 -0.23 2.77", "atoms": [{"line": "O 1s of atom 160", "is": "the most changed O within 4 Å", "neighbours_(and_how_many_O_each_metal_has)": "Zn at 1.93 Å (3 O), Zn at 2.02 Å (4 O), In at 2.17 Å (4 O), In at 2.18 Å (5 O)", "from_the_defect_Å": 2.6, "in_the_perfect_film": "Zn at 1.94 Å (4 O), Zn at 2.06 Å (4 O), In at 2.15 Å (5 O), In at 2.21 Å (5 O)", "moved_from_there_Å": 0.16, "initial-state_shift_in_r²SCAN_eV": 0.75, "of_which_the_change_from_the_perfect_film_eV": 0.68, "shift_with_the_hole_eV": {"r²SCAN": 0.6, "LAK": 0.59, "HSE06": 0.63}}, {"line": "In 3d of atom 30", "is": "the nearest metal to an H on metal", "neighbours": "O at 2.12, 2.13, 2.15 and 2.22 Å; H at 1.87 Å; nearest metal In at 3.10 Å", "from_the_defect_Å": 1.87, "in_the_perfect_film": "O at 2.02, 2.14, 2.17, 2.18 and 2.23 Å; nearest metal In at 3.10 Å", "moved_from_there_Å": 0.05, "initial-state_shift_in_r²SCAN_eV": 0.85, "of_which_the_change_from_the_perfect_film_eV": 0.57, "shift_with_the_hole_eV": {"r²SCAN": 0.68, "LAK": 0.7, "HSE06": 0.71}}], "other_atoms_within_4_Å": {"columns": "the atom (and its neighbours), its distance from the defect in Å, its initial-state shift in r²SCAN, and the change in that from the perfect film, in eV", "rows": ["In 24 (4 O and 1 H, was 5 O) 2.06 0.53 0.72", "Zn 48 (3 O and 1 H, was 4 O) 2.07 0.61 1.01", "O 158 (In2Zn2) 2.64 0.51 0.35", "O 109 (GaZn2) 2.69 -0.14 0.37", "O 135 (In4) 2.87 0.56 0.12", "O 83 (In3) 3.05 0.33 0.18", "O 144 (InGa2) 3.06 -0.10 0.08", "O 153 (InGaZn) 3.19 -0.12 0.13", "O 106 (GaZn2) 3.28 -0.06 0.35", "O 104 (InGa2) 3.29 0.62 -0.06", "O 90 (In3Zn) 3.43 0.10 0.08", "Ga 43 (5 O, was 4 O) 3.45 0.03 0.00", "In 31 (5 O) 3.51 0.69 0.13", "In 20 (5 O) 3.59 0.24 0.33", "Zn 57 (5 O) 3.73 -0.06 0.04", "O 85 (InGa2) 3.79 0.84 0.04", "In 8 (6 O) 3.80 0.14 0.08", "O 77 (In2GaZn) 3.96 0.74 0.02"]}, "initial-state_shifts_in_r²SCAN_of_the_cell's_95_O": {"mean_change_from_the_perfect_film_of_the_12_within_4_Å_eV": 0.19, "greatest_eV": {"here": 1.47, "at_the_same_sites_in_the_perfect_film": 1.41}, "number_over_+0.8_eV": {"here": 2, "at_the_same_sites_in_the_perfect_film": 3}}, "rough_addition_to_the_shifts_beside_the_defect_if_it_were_alone,_with_no_background_or_free_carriers,_as_a_point_charge_in_the_film's_calculated_static_permittivity_eV": 0.2, "mean_seconds_for_one_hole_on_16_vCPUs,_with_the_last_two_starting_from_r²SCAN's_orbitals": {"the start in PBEsol": 271, "r²SCAN": 420, "LAK": 510, "HSE06": 2424}, "run_times": ["r²SCAN ground state, with core levels and field gradients, in VASP, 2 runs (168 atoms): 551 to 657 s each on 16 vCPUs (AMD EPYC, Intel Xeon).", "single points with a core hole in r²SCAN, then LAK, then HSE06, in VASP, 2 runs (168 atoms): 3,383 to 3,872 s each on 16 vCPUs (Intel Xeon).", "LAK ground state, with core levels and field gradients, in VASP (168 atoms): 676 s on 16 vCPUs (Intel Xeon).", "HSE06 ground state, with core levels and field gradients, in VASP (168 atoms): 2,901 s on 16 vCPUs (Intel Xeon)."]}